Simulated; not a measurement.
{"formula": "SrNi2Ga9", "space_group": "P6/mmm", "property": "Bader charges", "method": {"name": "r²SCAN, with Bader's analysis of the density", "program": "our DFT code", "known_error": "In our tests on over 100 crystals, our DFT code's and VASP's mean charges of an element differed by 0.01 e in the median, and by about 0.3 e at most, in perchlorates, where our DFT code's match a calculation with all the electrons."}, "notes": ["Sites are numbered by element in the order of the structure's list, and are given only where an element's atoms differ by 0.05 e or more.", "A Bader charge is not an oxidation state: in a salt it's usually smaller, and in an alloy it also counts how the atoms share the space.", "Our own script averages the atoms' charges, and gives any maximum of the density on a bond between two like atoms of a non-metal or metalloid to those atoms.", "Electrons between the atoms, as in an electride, count as an atom's unless the density has a maximum there."], "structure": {"cell": {"a": 7.875, "c": 3.917}, "sites": [["Sr", "1a", 0, 0, 0], ["Ni", "2c", "1/3", "2/3", 0], ["Ga", "3f", 0.5, 0, 0], ["Ga", "6m", 0.208, 0.416, 0.5]], "relaxed_in": "r²SCAN", "starting_structure": "a calculated one from the Alexandria database"}, "values": {"mean_charges_e": {"Sr": 1.39, "Ni": -0.64, "Ga": -0.01}, "charges_of_unlike_sites_e": {"Ga1": 0.13, "Ga2": -0.08}, "mean_basin_volumes_Å3": {"Sr": 20.5, "Ni": 13.6, "Ga": 18.1}}, "ground_state": {"method": "r²SCAN", "program": "our DFT code", "energy_above_hull_meV_per_atom": 86, "magnetic_order": "none"}, "run_times": {"this_property": ["Our DFT code, r²SCAN single point with Bader charges (12 atoms, 637 k-points): 93 s on 4 vCPUs (Intel Xeon)."]}}